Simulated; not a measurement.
{"material": "amorphous Sn₅₉In₃₆Zn₅ oxide", "family": "amorphous oxide semiconductors", "design": {"base": "Sn", "second": "In", "second_percent": 36, "third": "Zn", "third_percent": 5, "fourth": null, "fourth_percent": 0}, "nominal_atomic_percent": {"In": 13.0, "O": 63.9, "Sn": 21.3, "Zn": 1.81}, "method": "One cell of this glass, which learned potentials quenched from the melt and DFT then relaxed. One cell's values scatter about the glass's. Springs kept the hot anions from pairing. So fast a quench leaves more disorder than a real glass has, and the composition may really crystallise or unmix. VASP then calculated the cells in r²SCAN+rVV10 at one k-point, without spin. A cell counts as relaxed if no force is over 0.15 eV/Å. A learned potential proposes how the ions follow a strain or a field, and directions in which it slides are pinned. That can leave one cell's modulus a fifth too high. The moduli are Voigt's averages, an upper bound. Neighbours are counted within 1.32 times the cation's usual distance to its three nearest anions, and their means are over the cations. The mean bond length averages each kind of bond's median. The formation energy is from the elements' crystals and molecules, whose runs had their own cutoff and k-meshes, with no correction. The electrons' responses are plain r²SCAN's. ε∞ is from our DFT code, by perturbation theory on a 3×3×3 mesh, with the cells as VASP had relaxed them. The ions' part of κ is VASP's, with Born charges from a finite field at one k-point. The spectrum is VASP's, of independent electrons on a 3×3×3 mesh, with the empty bands raised by HSE06's shift. Tauc's line is fitted where α is 30,000 to 200,000 per cm, and no gap is given where it ends well below the cells' lowest transitions. The index is at 633 nm, from our DFT code's ε∞, with that spectrum's dispersion.", "check_against_measurements": {"summary": "Against measurements on dense films and bulk glasses of oxides and oxynitrides, this method's mean error, and its root-mean-square error in a change, were: density 1% low and 5% (45 cases); Young's modulus 18% low and 21% (29 cases); index 1% high and 3% (34 cases); dielectric constant κ 3% low and 37% (76 cases); Tauc gap 13% low and 23% (31 cases, and 1 with no value). Over amorphous materials of all sorts, they were 1% high and 2% for 50 bond lengths, and 1% high and 13% for 53 coordination numbers. No formation energy or thermal conductivity was compared. Those cases had ε∞ from VASP's finite field at one k-point, so the index and κ with our DFT code's ε∞ haven't been compared with measurements.", "properties": {"density": {"bar": "met", "least_change_taken_as_resolved": "12%"}, "Young's modulus": {"bar": "missed, with an error in a change of 21% (23% among films), against a bar of 11% and 64% for predicting no change", "least_change_taken_as_resolved": "26%"}, "refractive index": {"bar": "missed, with an error in a change of 4.1% among films, against a bar of 3.5% and 19% for predicting no change", "least_change_taken_as_resolved": "7%"}, "dielectric constant κ": {"bar": "missed, with an error in a change of 37% (45% among films), against a bar of 15% and 90% for predicting no change", "least_change_taken_as_resolved": "57%"}, "mean bond length": {"bar": "missed, with an error in a change of 2.7% among films, against a bar of 2% and 22% for predicting no change", "least_change_taken_as_resolved": "4%"}, "mean coordination number": {"bar": "missed, with an error in a change of 13% (15% among films), against a bar of 10% and 69% for predicting no change", "least_change_taken_as_resolved": "17%"}}}, "atoms_in_the_cell": {"In": 14, "O": 66, "Sn": 22, "Zn": 1}, "density_g_per_cm3": 6.698, "youngs_modulus_gpa": 118.081, "mean_coordination": 5.892, "mean_bond_length_angstrom": 2.107, "formation_energy_ev_per_atom": -1.768, "static_dielectric_constant": 15.119, "refractive_index": 2.143, "bulk_modulus_gpa": 121.234, "shear_modulus_gpa": 44.137, "electronic_dielectric_constant": 4.359, "hse06_gap_between_levels_at_gamma_ev": 2.437, "failures": [], "structure_from_the_learned_potential": {"cubic_cell_side_angstrom": 10.98, "positions_angstrom": {"In": [[4.55, 4.009, 7.753], [0.429, 2.092, 2.766], [8.194, 1.154, 1.452], [10.194, 5.424, 9.358], [10.644, 1.384, 10.164], [3.83, 7.307, 6.943], [4.237, 6.73, 1.959], [7.696, 9.381, 9.8], [5.518, 10.835, 7.084], [5.325, 4.545, 4.675], [4.69, 0.872, 0.267], [8.553, 3.464, 3.599], [9.232, 7.026, 4.394], [8.168, 8.031, 7.168]], "O": [[2.121, 5.2, 10.902], [1.334, 1.868, 6.643], [4.541, 0.422, 2.325], [8.977, 4.02, 8.236], [2.124, 6.426, 2.421], [7.359, 10.552, 3.014], [4.634, 2.462, 4.357], [9.018, 2.371, 10.883], [5.422, 5.592, 0.415], [10.261, 8.803, 7.041], [3.798, 1.049, 6.56], [6.781, 2.344, 2.789], [1.76, 1.233, 9.971], [7.61, 10.097, 7.78], [0.344, 4.74, 6.848], [5.195, 8.832, 6.599], [5.055, 6.528, 5.336], [8.726, 7.535, 2.444], [9.959, 1.319, 8.126], [6.144, 3.811, 6.452], [5.895, 9.998, 0.164], [1.574, 9.422, 2.392], [3.975, 5.909, 8.551], [2.185, 6.954, 5.643], [7.351, 7.541, 0.238], [0.366, 3.48, 9.354], [10.694, 10.26, 10.036], [0.206, 0.68, 1.189], [7.641, 8.505, 5.076], [4.678, 4.805, 2.757], [6.993, 6.274, 7.739], [9.708, 0.204, 5.578], [9.395, 1.602, 3.114], [1.316, 10.28, 7.739], [7.57, 4.501, 1.866], [8.118, 5.215, 10.235], [10.401, 5.928, 0.48], [3.299, 4.216, 5.948], [10.288, 4.156, 2.681], [5.923, 8.167, 9.173], [1.263, 3.239, 1.21], [3.148, 10.333, 0.223], [4.393, 0.01, 8.944], [8.447, 10.197, 0.608], [3.986, 2.825, 0.52], [7.091, 1.677, 8.293], [3.618, 8.267, 3.504], [3.779, 7.605, 0.132], [2.035, 9.577, 5.028], [3.037, 8.374, 8.623], [6.487, 2.155, 0.228], [1.121, 8.241, 10.616], [0.728, 6.693, 8.657], [1.489, 3.507, 4.183], [9.187, 6.338, 6.331], [2.033, 1.006, 3.801], [0.227, 6.252, 4.039], [4.85, 10.319, 4.575], [3.208, 2.815, 8.684], [10.513, 8.87, 4.343], [9.012, 2.922, 5.958], [7.614, 5.044, 4.57], [9.122, 7.891, 9.165], [5.979, 4.152, 9.273], [6.844, 0.704, 5.627], [5.968, 7.848, 2.726]], "Sn": [[7.916, 4.784, 6.601], [7.225, 8.974, 1.696], [2.557, 0.871, 8.135], [8.475, 6.057, 1.083], [0.784, 5.122, 1.746], [4.355, 9.172, 9.993], [6.254, 6.188, 9.646], [1.495, 7.894, 3.842], [5.852, 0.932, 3.842], [10.728, 2.98, 7.334], [8.375, 1.029, 6.893], [5.574, 8.348, 4.653], [7.613, 3.073, 9.625], [2.44, 6.802, 9.802], [2.263, 3.23, 10.428], [1.177, 10.051, 0.526], [5.684, 3.788, 1.325], [0.045, 8.663, 8.872], [1.456, 5.144, 5.33], [2.819, 2.284, 5.19], [3.146, 10.329, 3.373], [0.345, 10.061, 5.951]], "Zn": [[8.783, 10.083, 4.286]]}}, "structure_relaxed_by_dft": {"cubic_cell_side_angstrom": 10.981, "positions_angstrom": {"In": [[4.543, 3.989, 7.784], [0.609, 1.977, 2.766], [8.199, 1.131, 1.51], [10.098, 5.613, 9.158], [10.607, 1.328, 10.163], [3.91, 7.322, 6.968], [4.196, 6.742, 1.962], [7.771, 9.323, 9.812], [5.55, 10.825, 7.151], [5.314, 4.534, 4.659], [4.678, 0.873, 0.289], [8.513, 3.59, 3.471], [9.254, 6.901, 4.35], [8.156, 8.008, 7.138]], "O": [[2.116, 5.2, 10.869], [1.337, 1.83, 6.666], [4.563, 0.418, 2.341], [8.977, 4.018, 8.254], [2.031, 6.482, 2.379], [7.424, 10.545, 3.028], [4.634, 2.447, 4.364], [8.97, 2.286, 10.895], [5.277, 5.605, 0.367], [10.233, 8.846, 7.023], [3.817, 1.026, 6.585], [6.844, 2.299, 2.839], [1.738, 1.189, 9.99], [7.654, 10.078, 7.805], [0.377, 4.722, 6.932], [5.295, 8.821, 6.605], [5.103, 6.508, 5.341], [8.736, 7.585, 2.443], [9.977, 1.259, 8.11], [6.122, 3.806, 6.45], [5.927, 9.986, 0.203], [1.588, 9.408, 2.412], [3.965, 5.899, 8.541], [2.283, 6.935, 5.676], [7.413, 7.486, 0.236], [0.334, 3.422, 9.381], [10.659, 10.21, 10.051], [0.256, 0.639, 1.196], [7.669, 8.425, 5.051], [4.573, 4.799, 2.762], [7.017, 6.245, 7.772], [9.708, 0.213, 5.505], [9.544, 1.907, 2.962], [1.325, 10.254, 7.741], [7.365, 4.566, 1.867], [8.085, 5.141, 10.291], [10.418, 6.081, 0.225], [3.298, 4.182, 5.958], [9.874, 4.981, 2.5], [5.96, 8.155, 9.197], [1.05, 3.328, 1.23], [3.165, 10.326, 0.258], [4.412, 0.02, 8.989], [8.479, 10.187, 0.617], [3.847, 2.803, 0.57], [7.116, 1.682, 8.298], [3.619, 8.218, 3.525], [3.745, 7.628, 0.149], [2.057, 9.571, 5.052], [3.114, 8.412, 8.63], [6.411, 2.192, 0.255], [1.148, 8.228, 10.588], [0.808, 6.75, 8.551], [1.386, 3.462, 4.25], [9.198, 6.297, 6.352], [2.115, 0.965, 3.825], [0.287, 6.253, 4.225], [4.879, 10.275, 4.563], [3.18, 2.806, 8.711], [10.541, 8.836, 4.341], [9.024, 2.913, 5.983], [7.601, 5.071, 4.578], [9.19, 7.796, 9.113], [5.956, 4.142, 9.293], [6.835, 0.674, 5.66], [5.95, 7.867, 2.7]], "Sn": [[7.91, 4.743, 6.603], [7.274, 8.938, 1.694], [2.569, 0.85, 8.162], [8.575, 5.994, 1.134], [0.705, 5.271, 1.555], [4.401, 9.168, 10.036], [6.295, 6.178, 9.692], [1.504, 7.882, 3.903], [5.874, 0.916, 3.869], [10.729, 2.959, 7.375], [8.392, 1.023, 6.878], [5.611, 8.319, 4.648], [7.6, 3.076, 9.66], [2.469, 6.808, 9.762], [2.164, 3.212, 10.431], [1.196, 10.002, 0.528], [5.555, 3.827, 1.27], [0.103, 8.688, 8.82], [1.49, 5.134, 5.41], [2.825, 2.266, 5.228], [3.193, 10.273, 3.363], [0.345, 10.078, 5.934]], "Zn": [[8.805, 9.948, 4.301]]}}, "run_times": ["r²SCAN response to a field in our DFT code, 4 runs (97 to 103 atoms): 28 to 33 s each on one H100."]}